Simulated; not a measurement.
{"formula": "KH3Se2O8", "space_group": "P2_1/c", "property": "point defect", "of": {"defect": "interstitial Li"}, "method": {"name": "HSE06 supercell at one k-point, with the atoms held where r²SCAN left them after a search in PBEsol, and corrected for its size", "program": "VASP 6.6.1, with our DFT code for the band gap and the permittivities, and pydefect 0.10.1 for the correction"}, "notes": ["Charges from +1 to −1 were calculated, in a supercell of 112 atoms whose images lie 9.4 Å apart. There, at one mean-value k-point, away from Γ, VASP relaxed seven defect structures with PBEsol, and then, with r²SCAN, the best at each charge that the defect held. A relaxation stops, often at its first step in the second functional, once it is predicted to gain under 4 meV more in the first or 8 meV in the second, and that gain is counted. One that runs out of steps may have up to 50 meV left. The size correction (after Kumagai and Oba) uses a static permittivity of 4.6 to 5.8 by axis.", "A charge more negative than 0 would be unusual for this defect, and isn't counted.", "Only its likeliest places were calculated, so a lower one may have been missed. Only the nearest neighbours are listed, so longer bonds may be left out.", "The remaining notes are on the crystal's structure and ground state.", "The gap in r²SCAN is typically 20 to 30% too narrow, by our tests."], "caution": "Some of these results are doubtful; see the notes after them.", "values": {"host_band_gap_eV": 5.83, "stable_charges": [1], "further_charges_may_be_stable": true, "transition_levels": []}, "structure": {"cell": {"a": 7.87, "b": 11.998, "c": 8.688, "beta": 111.07}, "sites": [["K", "4e", 0.1343, 0.2473, 0.0471], ["H", "4e", 0.2288, 0.5744, 0.4996], ["H", "4e", 0.2602, 0.6254, 0.8465], ["H", "4e", 0.3504, 0.571, 0.2029], ["Se", "4e", 0.0564, 0.4996, 0.2549], ["Se", "4e", 0.4315, 0.7163, 0.0763], ["O", "4e", 0.0485, 0.62, 0.7645], ["O", "4e", 0.0697, 0.1095, 0.278], ["O", "4e", 0.192, 0.0041, 0.649], ["O", "4e", 0.1933, 0.4964, 0.4625], ["O", "4e", 0.2497, 0.7098, 0.5442], ["O", "4e", 0.3782, 0.2206, 0.8802], ["O", "4e", 0.3975, 0.6345, 0.9066], ["O", "4e", 0.46, 0.626, 0.2347]], "relaxed_in": "r²SCAN", "starting_structure": "a measured one from the Crystallography Open Database"}, "ground_state": {"method": "r²SCAN", "program": "our DFT code", "energy_above_hull_meV_per_atom": 2, "magnetic_order": "none"}, "notes_on_the_results": {"notes": ["VASP then ran HSE06 on three of the defect's structures and on the perfect cell, with the atoms held. Those are the states that were stable in r²SCAN or might become so, and the hybrid hasn't tested any other charge. The valence-band top is the perfect cell's highest level, moved by r²SCAN's step from its k-point to the true top, and the gap of 5.8 eV is HSE06's by our DFT code.", "The study in r²SCAN has these doubts. At a charge of −1, but for the move of the conduction-band bottom to HSE06's, electrons are bound hardly more deeply than in the perfect crystal, if at all, and may lie on the host. So that charge isn't counted. Whether a charge more negative than +1 is stable isn't known, since that turns on an energy that this method can't give. The hybrid ran only on its structures, so a level beside a charge of −1 isn't settled here either.", "As the Fermi level rises through the gap, the defect's charge seems to go from +1 to −1. (+1/−1) isn't settled, and came out 3.66 eV above the valence-band top and 2.17 eV below the conduction-band bottom. It takes more than one electron at once (negative U), and there the charge 0 lies 0.49 eV higher.", "Counting from the valence-band top, the study from r²SCAN's energies, in the same gap, has (+1/−1) at 3.54 eV. Not all of that study's levels are settled.", "At a charge of +1, it has 4 O at 1.98 to 2.16 Å. At a charge of −1, it has 4 O at 1.85 to 2.13 Å, and one H atom has moved 2.0 Å off its site.", "At a charge of −1, HSE06 leaves a force of 0.8 eV/Å, net of any in the perfect cell, on an atom, so that state might gain up to some tenths of an eV by relaxing.", "At a charge of −1 the defect has more electrons than its kind usually holds. The extra electrons may be trapped on the host's atoms beside it, and no run shows whether they would be lower if trapped far away.", "HSE06 often makes so wide a gap too narrow, by a few tenths of an eV or, in the widest, by over 2 eV, so levels may lie further from one edge or both than is given, and one just inside the true gap may be missed."], "on_the_method": {"known_error": "This sort of defect wasn't checked systematically, but donors' levels deeper than 0.1 eV were 0.3 eV from measured ones on average, and anion vacancies' 0.5 eV."}}, "run_times": {"this_property": ["Our DFT code, r²SCAN single point (56 atoms, 12 k-points): 16 s on 16 vCPUs (Intel Xeon).", "Our DFT code, HSE06 single point with band energies (56 atoms, 8 k-points, bands at 1 k-point): 4.1 min on 32 vCPUs (Intel Xeon).", "Our DFT code, r²SCAN single point with band energies (56 atoms, 24 k-points, bands at 4 k-points): 23 s on 16 vCPUs (Intel Xeon).", "Our DFT code, r²SCAN DFPT Γ-point phonons, permittivity and Born charges with their ground state (56 atoms, 12 k-points, further k-points of its own for the field's response): 4.4 min on 16 vCPUs (Intel Xeon).", "pydefect, finite-size charge corrections, 10 runs: 2 to 4 s each on 4 vCPUs, summing to 23 s.", "Its runs, timed or not, include those on the perfect crystal, and the semilocal search for the defect's structures."]}}